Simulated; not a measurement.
{"formula": "MnAgZn2", "space_group": "Fm-3m", "property": "Bader charges", "method": {"name": "r²SCAN, with Bader's analysis of the density", "program": "our DFT code", "known_error": "In our tests on over 100 crystals, our DFT code's and VASP's mean charges of an element differed by 0.01 e in the median, and by about 0.3 e at most, in perchlorates, where our DFT code's match a calculation with all the electrons."}, "notes": ["A Bader charge is not an oxidation state: in a salt it's usually smaller, and in an alloy it also counts how the atoms share the space.", "Our own script averages the atoms' charges, and gives any maximum of the density on a bond between two like atoms of a non-metal or metalloid to those atoms.", "Electrons between the atoms, as in an electride, count as an atom's unless the density has a maximum there.", "The remaining notes are on the crystal's structure and ground state.", "r²SCAN can give a metal moments that are too large, or that the real one lacks, and can choose the wrong order."], "values": {"mean_charges_e": {"Mn": 0.55, "Ag": -0.5, "Zn": -0.03}, "mean_basin_volumes_Å3": {"Mn": 13.2, "Ag": 18.1, "Zn": 14.2}}, "structure": {"cell": {"a": 6.204}, "sites": [["Mn", "4a", 0, 0, 0], ["Ag", "4b", 0.5, 0.5, 0.5], ["Zn", "8c", 0.25, 0.25, 0.25]], "relaxed_in": "r²SCAN", "starting_structure": "a calculated one from the Open Quantum Materials Database"}, "ground_state": {"method": "r²SCAN", "program": "our DFT code", "energy_above_hull_meV_per_atom": 47, "magnetic_order": "ferromagnetic"}, "run_times": {"this_property": ["Our DFT code, r²SCAN single point with Bader charges (4 atoms, 15×15×15 k-mesh, spin-polarised): 76 s on 4 vCPUs (Intel Xeon)."]}}